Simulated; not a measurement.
{"title": "H₂O(g) + H* → OH* + H₂(g), at a surface Ga atom on GaN(10-10)", "sort": "exchange with a surface group", "process": "epitaxy on GaN from the vapour, or its doping, pretreatment or contamination", "equation": "H₂O(g) + H* → OH* + H₂(g)", "surface": "GaN(10-10): the unreconstructed m-plane. It is clean but for the reacting site. The site is two bonded surface atoms (Ga and N), which each bear H. The step takes place at the first of those two atoms. In the equation, * marks a group on the surface.", "molecules": ["water"], "series": [{"series": "exchange with a surface group, as the reaction changes (crystal: GaN; face: (10-10); cover of the other sites: none; other atom's group: H; at a surface Ga atom)", "what_changes": "the reaction", "here": "H₂O(g) + H* → OH* + H₂(g)"}, {"series": "exchange with a surface group, as the crystal changes (reaction: H₂O(g) + H* → OH* + H₂(g); face: (10-10); cover of the other sites: none; other atom's group: H)", "what_changes": "the crystal", "here": "GaN, at a surface Ga atom"}, {"series": "exchange with a surface group, as the face changes (reaction: H₂O(g) + H* → OH* + H₂(g); crystal: GaN; cover of the other sites: none; other atom's group: H; at a surface Ga atom)", "what_changes": "the face", "here": "(10-10)"}], "method": {"slab": "The slab has 6 atomic layers, and was built at the bulk's r²SCAN+rVV10 lattice constants. Its lowest two layers are held, as is the underside's ending of H. The top's reconstruction and cover were chosen, and weren't tested against others. For this record DFT relaxed all but the 48 held atoms of the slab's 114 (Ga₄₈N₄₈H₁₈), in a periodic cell of 12.71 by 10.35 Å at 90° (1.32 nm²) that is 22.5 Å high.", "dft": "Plane-wave PAW DFT in our DFT code, with a cutoff of 540 eV (around which the plane waves fade out), a 2×2 mesh of k-points shifted from Γ by 0.5 and 0.5 of a step, Gaussian smearing of 0.02 eV and a dipole correction. Each gas is one molecule in a box, at the same cutoff. Structures were converged on r²SCAN+rVV10's own forces, to 0.03 eV/Å unless a doubt says otherwise, by our optimiser, in which a learned potential only chooses the next point. Each energy is then a single point with a search for lower electronic states, magnetic ones included. The values in HSE06-D3(BJ), rev-vdW-DF2, RPBE and ωB97M-V are such single points on r²SCAN+rVV10's structures, and not those methods' own minima or saddles. RPBE has no dispersion term, so can put a state that dispersion binds, as it does a large adsorbed molecule, far too high.", "search": "Paths were searched with the potential PET-MAD (PET-MAD-S 1.6, learned from r²SCAN without spin), with D3(BJ) added. From 1 choice of reacting atoms it relaxed 240 poses with the bonds half made, tried to climb from 48 of them to saddles, and drove the bonds from 78 other starts, and found 0 paths. A path, or another reaction altogether, may exist.", "zero_point_terms": "They are harmonic, from the vibrations of 9 atoms at and around the reacting bonds, with all the others held. Each is for r²SCAN+rVV10's own states, and needn't suit a method whose value is between others."}, "known_errors": ["This sort of step hasn't been checked against measurements. Where 17 of our saddles' energies from the gas were set against experiments, mostly for small molecules on silicon and metals, r²SCAN+rVV10 was off by 0.38 eV on average (70% of their mean size), and too low in 16. On the same structures the error was 0.30 eV (55%) in rev-vdW-DF2, 0.28 eV (51%) in RPBE.", "In 94 random steps of this kind, a second search with two to four times the tries found a path more than 0.1 eV lower, or one with no barrier, in 6, where barriers averaged 1.0 eV. Six slower ones hadn't ended, and neither search can find a mechanism that wasn't among its routes.", "On our structures, mostly of non-metals, VASP's single points repeated 133 of r²SCAN+rVV10's barriers to 0.008 eV on average (1% of their mean size), and 159 reaction energies to 0.012 eV (1%). A finer k-mesh moved such values by under 0.01 eV on average (under 1%), and by 0.17 eV at most.", "Energies are electronic ones, extrapolated to no smearing, with no zero-point, thermal or entropy terms and no spin–orbit coupling. They hold for this slab and coverage, and the slab's size wasn't varied for this case."], "reacting_bonds": {"where_the_product's_search_began": "the molecule's H atom bonds to the surface group's H atom, and the rest of the molecule stays on the surface", "bonds_to_form": ["H116–H113"], "bonds_to_break": ["O115–H116", "Ga2–H113"], "pairs_that_the_search_drew_together": ["O115–Ga2"]}, "outcome": "No path for this step was found, so the barrier is unknown. One search ended thus: “The search with the potential found no path.” The product is the lowest that a separate search with the potential found, relaxed by DFT.", "values": [{"quantity": "barrier", "definition": "No path was found.", "eV": null}, {"quantity": "reaction energy", "definition": "The energy of the products apart less that of the reactants apart. It's negative where the step releases energy.", "eV": {"r²SCAN+rVV10": -0.57, "HSE06-D3(BJ)": -0.46, "rev-vdW-DF2": -0.52, "RPBE": -0.34, "ωB97M-V": -0.5}, "agreement": "The slab's 4 methods with dispersion agree on the sign, and span 0.11 eV, or 19% of r²SCAN+rVV10's value. RPBE, without dispersion, has the same sign as r²SCAN+rVV10.", "zero_point_term_to_add_eV": {"r²SCAN+rVV10": -0.13}}], "states": {"about": "All of these are r²SCAN+rVV10's, unless a key names another method. An atom's number is its place in the cell, and a bonded neighbour is any atom within about 1.3 times the sum of the covalent radii, which at a saddle can be a mere contact. Stiff vibrations are the harmonic ones above 1300 cm⁻¹, of the atoms around the reacting bonds alone. A slab's gap and edges are those of the whole thin slab at its k-points, surface states and underside included, so they aren't the material's own. Those points omit Γ, so they can overstate even the slab's gap, and serve only to compare states. Where a molecule has no bound empty level, its LUMO is a state of its box. The dipole is the whole cell's, and is positive where its positive end is on top.", "in_order": [{"state": "the surface before the step", "is": "a minimum", "lengths_Å": {"Ga2–H113": 1.55}, "stiff_vibrations_per_cm": [1987, 3454], "bonded_neighbours_Å": {"Ga2": "H113 1.55, N23 1.97, N22 1.97, N6 1.98", "H113": "Ga2 1.55"}, "bader_charges_e": {"Ga2": 1.51, "H113": -0.38}, "gap_eV": {"r²SCAN+rVV10": 2.69, "HSE06-D3(BJ)": 3.51}, "band_edges_from_the_vacuum_eV": {"r²SCAN+rVV10": {"highest_filled": -5.86, "lowest_empty": -3.17}, "HSE06-D3(BJ)": {"highest_filled": -6.27, "lowest_empty": -2.76}}, "dipole_e_Å": 0.17}, {"state": "the arriving gas", "is": "a molecule of H₂O", "lengths_Å": {"O115–H116": 0.96}, "stiff_vibrations_per_cm": [1642, 3812, 3915], "bonded_neighbours_Å": {"O115": "H116 0.96, H117 0.96", "H116": "O115 0.96"}, "bader_charges_e": {"O115": -1.14, "H116": 0.57}, "homo_lumo_gap_eV": {"r²SCAN+rVV10": 7.22, "HSE06-D3(BJ)": 7.97}}, {"state": "the surface after the step", "is": "a minimum", "lengths_Å": {"O115–Ga2": 1.8}, "stiff_vibrations_per_cm": [3444, 3788], "bonded_neighbours_Å": {"Ga2": "O115 1.80, N22 1.95, N23 1.95, N6 1.95", "O115": "H117 0.96, Ga2 1.80"}, "bader_charges_e": {"Ga2": 1.76, "O115": -1.25}, "gap_eV": {"r²SCAN+rVV10": 2.71, "HSE06-D3(BJ)": 3.54}, "band_edges_from_the_vacuum_eV": {"r²SCAN+rVV10": {"highest_filled": -6.14, "lowest_empty": -3.43}, "HSE06-D3(BJ)": {"highest_filled": -6.57, "lowest_empty": -3.03}}, "dipole_e_Å": -0.02}, {"state": "the leaving gas", "is": "a molecule of H₂", "lengths_Å": {"H116–H113": 0.74}, "stiff_vibrations_per_cm": [4428], "bonded_neighbours_Å": {"H113": "H116 0.74", "H116": "H113 0.74"}, "bader_charges_e": {"H113": 0.0, "H116": 0.0}, "homo_lumo_gap_eV": {"r²SCAN+rVV10": 10.91, "HSE06-D3(BJ)": 11.49}}]}, "structures": {"about": "Positions in Å of the reacting groups and the atoms that hold them, with the vacuum along +z. The slab is periodic in its plane, so two bonded atoms may be printed a cell apart. The minima and saddles are r²SCAN+rVV10's.", "the surface before the step": "Ga2 4.77 2.52 14.04; N6 4.77 4.49 13.86; N22 3.20 1.93 13.00; N23 6.33 1.93 13.00; H113 4.77 2.12 15.53", "the surface after the step": "Ga2 4.77 2.53 13.95; N6 4.77 4.49 13.87; N22 3.19 1.92 12.98; N23 6.34 1.92 12.98; O115 4.76 2.09 15.69; H117 4.76 1.13 15.78"}, "run_times": ["relaxations with the learned potential PET-MAD and D3(BJ) (114 atoms): 31 s on 8 vCPUs (Intel Xeon).", "search for the step's paths with the learned potential PET-MAD and D3(BJ), 2 runs (117 atoms): 3,588 to 13,652 s each on 16 vCPUs (AMD EPYC, Intel Xeon).", "search for the lowest product with the learned potential PET-MAD and D3(BJ) (117 atoms): 197 s on 16 vCPUs (Intel Xeon).", "r²SCAN+rVV10 relaxation in our DFT code, with the learned potential PET-MAD choosing the steps, 2 runs (114 to 115 atoms): 88 to 121 s each on 16 vCPUs (AMD EPYC, Intel Xeon).", "r²SCAN+rVV10 single point in our DFT code, with a search for lower electronic states, 2 runs (114 to 115 atoms): 98 to 455 s each on 16 vCPUs (AMD EPYC, Intel Xeon).", "r²SCAN+rVV10 relaxation of a molecule in our DFT code, with the learned potential PET-MAD choosing the steps, 2 runs (2 to 3 atoms): 15 to 17 s each on 8 vCPUs (AMD EPYC).", "r²SCAN+rVV10 single point of a molecule in our DFT code, with a search for lower electronic states, 2 runs (2 to 3 atoms): 13 to 69 s each on 8 vCPUs (AMD EPYC, Intel Xeon).", "rev-vdW-DF2 single point of a molecule in our DFT code, with a search for lower electronic states, 2 runs (2 to 3 atoms): 9 to 22 s each on 8 vCPUs (AMD EPYC, Intel Xeon).", "RPBE single point of a molecule in our DFT code, with a search for lower electronic states, 2 runs (2 to 3 atoms): 5 to 16 s each on 8 vCPUs (AMD EPYC, Intel Xeon).", "HSE06-D3(BJ) single point of a molecule in our DFT code, with a search for lower electronic states, 2 runs (2 to 3 atoms): 10 to 22 s each on 8 vCPUs (AMD EPYC, Intel Xeon).", "ωB97M-V single point of a molecule in our DFT code, with a search for lower electronic states, 2 runs (2 to 3 atoms): 30 to 85 s each on 8 vCPUs (AMD EPYC, Intel Xeon).", "rev-vdW-DF2 single point in our DFT code, with a search for lower electronic states, 2 runs (114 to 115 atoms): 58 to 197 s each on 16 vCPUs (AMD EPYC, Intel Xeon).", "RPBE single point in our DFT code, with a search for lower electronic states, 2 runs (114 to 115 atoms): 138 to 193 s each on 16 vCPUs (Intel Xeon).", "HSE06-D3(BJ) single point in our DFT code, with a search for lower electronic states, 2 runs (114 to 115 atoms): 726 to 1,230 s each on 16 vCPUs (AMD EPYC, Intel Xeon).", "ωB97M-V single point in our DFT code, with a search for lower electronic states, 2 runs (114 to 115 atoms): 2,666 to 2,692 s each on 16 vCPUs (AMD EPYC).", "r²SCAN+rVV10 force constants by finite differences in our DFT code, 2 runs (114 to 115 atoms): 631 to 2,906 s each on 16 vCPUs (AMD EPYC, Intel Xeon).", "r²SCAN+rVV10 force constants by finite differences in our DFT code, 2 runs (2 to 3 atoms): 33 to 67 s each on 8 vCPUs (AMD EPYC, Intel Xeon)."]}